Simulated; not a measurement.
{"formula": "Lu2FeC4", "space_group": "Ibam", "property": "electric field gradients and quadrupole couplings", "method": {"name": "r²SCAN", "program": "dft", "known_error": "In our tests on 74 crystals, none a known magnet or with a U, 83 quadrupole couplings lay typically 10% from the measured ones, but small ones can be far off, and in four salts with nearly degenerate d orbitals Fe's Mössbauer splittings were mostly 1.6 to 3 times too large."}, "notes": ["The gradients are for atoms at rest. Vzz is the tensor's principal value of largest size. A coupling is the size of eQVzz/h, for the isotope's tabulated quadrupole moment Q (Stone, IAEA, INDC(NDS)-0833, 2021). A site's number counts its element's sites in the structure's order.", "Spin–orbit coupling is left out, which can move the gradients at and beside Lu. In our tests it moved some heavy elements' by next to nothing, and Bi's in Bi₂Se₃ by over half.", "The gradients are those of the magnetic state, whose order, uneven filling of the orbitals or slight distortion can give a site a gradient or an asymmetry that the structure's symmetry forbids. Where it makes a site's atoms differ, the largest is given. An NQR line leaves out the hyperfine field of that order, which would split it.", "The remaining notes are on the crystal's structure and ground state.", "r²SCAN puts the magnetic metals Cr, Fe and Co too low in energy beside many of their compounds, so one that has been made can seem unstable, most of all where that element is among its competing phases."], "caution": "Some of these results are doubtful; see the notes after them.", "values": {"sites": {"Lu": {"Vzz_1e21_V_per_m2": 11.1, "asymmetry": 0.17, "Vzz_axis": "at 73° to its shortest bond (to C)", "isotope": "175Lu", "quadrupole_coupling_size_MHz": 936, "highest_NQR_line_MHz": 200}, "Fe": {"Vzz_1e21_V_per_m2": -7.84, "asymmetry": 0.44}, "C1": {"Vzz_1e21_V_per_m2": -1.85, "asymmetry": 0.64}, "C2": {"Vzz_1e21_V_per_m2": -3.36, "asymmetry": 0.41}}}, "structure": {"cell": {"a": 7.402, "b": 9.265, "c": 4.906}, "sites": [["Lu", "8j", 0.1532, 0.3549, 0], ["Fe", "4a", 0, 0, 0.25], ["C", "8j", 0.1587, 0.6305, 0], ["C", "8j", 0.168, 0.078, 0]], "relaxed_in": "r²SCAN", "starting_structure": "a calculated one from the Materials Project"}, "ground_state": {"method": "r²SCAN", "program": "dft", "energy_above_hull_meV_per_atom": 5, "magnetic_order": "antiferromagnetic"}, "notes_on_the_results": {"notes": ["At Fe, C1 and C2, a coarser mesh of k-points may change the gradient by up to a quarter, or by 0.04 × 10²¹ V/m² where it is small.", "The remaining notes are on the crystal's structure and ground state.", "DFT often gives a metal weak moments that the real one lacks, so this one's may not be real."]}, "run_times": {"this_property": ["r²SCAN single point with electric field gradients, 2 runs (28 atoms, spin-polarised): 54 s (180 k-points) and 2.5 min (405 k-points) on 16 vCPUs (AMD EPYC)."]}}